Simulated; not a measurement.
{"material": "amorphous Sb₃₅Ge₂₅Se₄₀", "family": "selector and phase-change alloys", "design": {"base": "Ge", "second": "Se", "second_percent": 40, "third": "Sb", "third_percent": 35, "fourth": null, "fourth_percent": 0}, "nominal_atomic_percent": {"Ge": 25.0, "Sb": 35.0, "Se": 40.0}, "method": "One cell of this glass, which learned potentials quenched from the melt and DFT then relaxed. One cell's values scatter about the glass's. The melts were cooled under a load, which was chosen to bring six trial glasses near their measured densities. So fast a quench leaves more disorder than a real glass has, and the composition may really crystallise or unmix. VASP then calculated the cells in r²SCAN+rVV10 at one k-point, without spin. A learned potential proposes how the ions follow a strain or a field, and directions in which it slides are pinned. That can leave one cell's modulus a fifth too high. The moduli are Voigt's averages, an upper bound. Neighbours are counted within 0.4 Å of the sum of their covalent radii but not across four-membered rings, and their means are over the atoms. The mean bond length averages each kind of bond's median. The formation energy is from the elements' crystals and molecules, with no correction. The electrons' responses are plain r²SCAN's. The spectrum is of independent electrons on a finer mesh, with the empty bands raised by HSE06's shift. Tauc's line is fitted where α is 100,000 to 400,000 per cm. The index is at 1550 nm, from that spectrum alone. The index leaves out the defects' absorption, below the Tauc gap or under 0.25 eV in r²SCAN. A nearly gapless cell's index can be a fifth from the others'.", "check_against_measurements": {"summary": "Against measurements on chalcogenide films and glasses, this method's mean error, and its root-mean-square error in a change, were: density 3% low and 4% (32 cases, and 1 with no value); Young's modulus 14% low and 20% (32 cases); index 7% high and 11% (18 cases); dielectric constant κ 4% high and 24% (8 cases, and 2 with no value); Tauc gap 22% low and 29% (27 cases). Over amorphous materials of all sorts, they were 1% high and 2% for 50 bond lengths, and 1% high and 13% for 53 coordination numbers. Between like materials the Tauc gap did no better than predicting no change. There were too few cases to judge dielectric constant κ. No formation energy or thermal conductivity was compared.", "properties": {"density": {"bar": "met", "least_change_taken_as_resolved": "10%"}, "Young's modulus": {"bar": "missed, with an error in a change of 20%, against a bar of 13% and 44% for predicting no change", "least_change_taken_as_resolved": "22%"}, "refractive index": {"bar": "missed, with an error in a change of 11%, against a bar of 3.5% and 22% for predicting no change", "least_change_taken_as_resolved": "13%"}, "mean bond length": {"bar": "missed, with an error in a change of 2.7% among films, against a bar of 2% and 22% for predicting no change", "least_change_taken_as_resolved": "4%"}, "mean coordination number": {"bar": "missed, with an error in a change of 13% (15% among films), against a bar of 10% and 69% for predicting no change", "least_change_taken_as_resolved": "17%"}}, "failed": {"Tauc gap, between like materials": "an error in a change of 29%, against a bar of 9% and 24% for predicting no change"}}, "atoms_in_the_cell": {"Ge": 24, "Sb": 34, "Se": 39}, "density_g_per_cm3": 5.351, "youngs_modulus_gpa": 33.933, "mean_coordination": 2.928, "mean_bond_length_angstrom": 2.614, "formation_energy_ev_per_atom": -0.07, "bulk_modulus_gpa": 25.726, "shear_modulus_gpa": 13.253, "failures": [], "structure_from_the_learned_potential": {"cubic_cell_side_angstrom": 14.09, "positions_angstrom": {"Ge": [[4.519, 7.006, 1.089], [11.999, 7.634, 2.506], [5.867, 10.193, 9.476], [4.899, 9.282, 7.278], [8.967, 12.18, 4.838], [0.049, 10.204, 14.056], [8.776, 5.699, 1.786], [10.292, 11.683, 6.845], [9.581, 2.09, 10.765], [11.835, 9.88, 6.061], [5.79, 0.185, 10.765], [7.428, 1.697, 9.557], [7.191, 4.642, 0.189], [6.775, 7.698, 12.523], [3.156, 12.065, 13.495], [2.253, 7.427, 9.054], [5.438, 12.975, 13.94], [7.123, 5.199, 7.654], [11.681, 9.91, 3.556], [8.468, 8.673, 7.313], [8.466, 4.17, 4.42], [0.758, 12.018, 4.057], [13.443, 6.559, 10.889], [0.56, 1.261, 8.554]], "Sb": [[1.849, 1.369, 1.887], [1.029, 13.625, 13.912], [1.212, 2.985, 5.548], [13.542, 1.609, 3.608], [11.978, 9.618, 10.461], [10.097, 13.581, 10.602], [13.069, 11.699, 2.077], [12.788, 13.82, 11.599], [8.238, 1.305, 7.023], [10.082, 3.012, 13.254], [1.491, 3.076, 10.363], [2.567, 7.735, 13.474], [10.48, 13.096, 1.422], [4.93, 11.259, 3.43], [10.72, 0.038, 7.895], [6.433, 12.871, 5.326], [2.133, 0.411, 6.522], [4.474, 2.07, 12.266], [12.298, 5.4, 4.075], [12.506, 2.281, 7.35], [9.331, 9.787, 0.003], [4.504, 8.412, 11.311], [9.884, 0.388, 3.851], [1.467, 9.582, 5.085], [3.949, 3.547, 7.903], [13.475, 5.272, 13.277], [1.789, 5.723, 2.78], [13.074, 2.722, 11.644], [9.399, 3.981, 6.894], [7.053, 0.569, 3.118], [5.085, 5.259, 5.809], [2.96, 13.456, 3.641], [11.377, 3.733, 9.579], [4.207, 12.477, 9.407]], "Se": [[4.859, 1.096, 0.568], [10.368, 7.169, 0.671], [3.073, 3.641, 3.852], [7.93, 6.455, 3.84], [6.634, 8.106, 0.799], [4.92, 4.643, 0.798], [13.573, 13.442, 5.466], [1.9, 4.95, 13.275], [6.716, 8.995, 5.698], [11.163, 7.181, 10.443], [8.375, 9.29, 11.784], [3.539, 7.263, 6.796], [10.577, 7.867, 6.533], [3.951, 6.122, 10.303], [0.469, 5.611, 8.921], [8.825, 10.721, 8.512], [10.023, 3.775, 2.639], [4.645, 1.24, 7.107], [7.696, 7.141, 8.966], [0.478, 6.489, 4.898], [6.188, 3.811, 9.505], [0.267, 8.807, 11.142], [7.76, 5.535, 12.159], [3.915, 7.446, 3.313], [13.933, 9.661, 7.148], [13.941, 7.915, 1.085], [9.32, 10.247, 3.417], [2.245, 0.793, 11.767], [7.703, 2.341, 14.056], [6.69, 11.866, 1.501], [11.552, 1.017, 0.173], [7.164, 13.054, 12.303], [2.755, 10.206, 0.826], [13.504, 4.062, 2.216], [13.984, 13.206, 9.364], [3.403, 10.95, 6.243], [2.803, 11.271, 11.289], [6.463, 2.968, 4.113], [11.531, 10.608, 12.956]]}}, "structure_relaxed_by_dft": {"cubic_cell_side_angstrom": 14.064, "positions_angstrom": {"Ge": [[4.541, 7.108, 1.087], [11.878, 7.68, 2.549], [5.849, 10.145, 9.373], [4.78, 9.188, 7.187], [8.903, 12.03, 4.79], [0.296, 9.916, 0.124], [9.025, 5.56, 1.75], [10.198, 11.538, 6.827], [9.741, 2.08, 10.766], [11.655, 9.714, 5.94], [5.927, 0.136, 10.756], [7.607, 1.595, 9.543], [7.267, 4.645, 0.266], [6.818, 7.727, 12.492], [2.937, 12.258, 13.615], [2.306, 7.361, 9.088], [5.25, 13.145, 14.054], [7.221, 5.114, 7.587], [11.655, 10.011, 3.446], [8.291, 8.563, 7.268], [8.57, 4.163, 4.513], [0.718, 12.141, 3.917], [13.409, 6.822, 10.634], [0.522, 1.143, 8.653]], "Sb": [[1.762, 1.446, 1.858], [0.664, 13.755, 13.858], [1.108, 2.978, 5.595], [13.41, 1.668, 3.585], [11.553, 9.717, 10.709], [10.272, 13.541, 10.53], [13.21, 11.926, 1.73], [12.913, 12.735, 11.389], [8.416, 1.227, 7.026], [10.123, 2.954, 13.279], [1.522, 3.055, 10.288], [2.605, 7.71, 13.358], [10.432, 13.042, 1.369], [4.736, 11.207, 3.695], [10.902, 13.995, 7.81], [6.421, 12.73, 5.502], [2.062, 0.396, 6.532], [4.626, 2.137, 12.096], [12.265, 5.402, 4.022], [12.527, 2.384, 7.492], [8.999, 10.391, 13.908], [4.522, 8.177, 11.123], [9.676, 0.317, 3.787], [1.314, 9.608, 4.9], [4.027, 3.599, 7.876], [13.535, 5.631, 13.015], [1.831, 5.616, 2.75], [13.194, 2.994, 11.878], [9.586, 3.925, 6.964], [6.774, 0.416, 3.208], [5.194, 5.172, 5.665], [2.963, 13.634, 3.674], [11.472, 3.875, 9.728], [4.195, 12.47, 9.509]], "Se": [[4.768, 1.365, 0.54], [10.445, 7.092, 0.644], [3.137, 3.608, 4.005], [8.19, 6.423, 3.79], [6.633, 8.238, 0.775], [5.0, 4.731, 0.951], [13.379, 13.436, 5.321], [2.035, 5.158, 12.998], [6.572, 8.744, 5.58], [11.054, 7.053, 10.435], [8.303, 9.366, 11.614], [3.318, 7.301, 6.784], [10.422, 7.726, 6.624], [4.064, 5.858, 10.077], [0.417, 5.749, 8.75], [8.446, 10.681, 8.358], [10.041, 3.554, 2.71], [4.531, 1.157, 7.247], [7.559, 7.072, 8.967], [0.534, 6.252, 4.919], [6.3, 3.696, 9.432], [0.018, 9.149, 10.715], [7.737, 5.537, 12.169], [3.829, 7.558, 3.285], [13.803, 9.626, 6.984], [0.071, 8.044, 1.758], [9.219, 10.185, 3.245], [2.493, 0.854, 11.427], [7.698, 2.312, 14.001], [6.544, 12.141, 1.75], [11.571, 0.906, 0.055], [7.053, 12.987, 12.496], [2.7, 10.416, 1.046], [13.428, 4.14, 2.072], [0.187, 12.889, 9.213], [3.268, 10.913, 6.188], [3.285, 11.078, 11.551], [6.482, 3.058, 4.497], [11.492, 10.232, 13.323]]}}, "run_times": ["melt and quench on a learned NEP in LAMMPS, and an anneal on PET-MAD-S 1.6, 6 runs (97 to 103 atoms): 1,069 to 1,158 s each on 4 vCPUs (AMD EPYC).", "r²SCAN+rVV10 relaxation in VASP, 6 runs (97 to 103 atoms): 406 to 969 s each on 16 vCPUs (AMD EPYC, Intel Xeon).", "r²SCAN response to a field in VASP, with no result, 2 runs: 145 to 5,416 s each on 16 vCPUs (Intel Xeon).", "r²SCAN+rVV10 elastic constants in VASP, 6 runs (97 to 103 atoms): 554 to 1,429 s each on 16 vCPUs (AMD EPYC, Intel Xeon).", "HSE06 levels in VASP, 4 runs (97 to 103 atoms): 136 to 205 s each on 16 vCPUs (AMD EPYC, Intel Xeon).", "r²SCAN optical spectrum in VASP, 4 runs (97 to 103 atoms): 341 to 523 s each on 16 vCPUs (AMD EPYC, Intel Xeon).", "r²SCAN response to a field in VASP, 2 runs (103 atoms): 1,503 to 2,005 s each on 16 vCPUs (AMD EPYC).", "r²SCAN+rVV10 force constants in VASP, 2 runs (103 atoms): 646 to 710 s each on 16 vCPUs (AMD EPYC)."]}